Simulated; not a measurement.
{"conductor": "Pt2Al3 (space group P-3m1)", "space_group": "P-3m1 (164)", "shape": "a free-standing wire along [0001]", "atoms_in_the_bare_cut's_repeat": "Al24Pt16", "nominal_diameter_nm_at_r²SCAN's_lattice": 1.25, "series": ["The wires of Pt2Al3 (space group P-3m1) along [0001]", "Conductors' bare wires of about 1.25 nm in diameter"], "about": "The ballistic conductance counts the channels that are open along the current, with the atoms at rest. It's the most that this perfect periodic structure could pass, with ideal contacts, and isn't a resistivity: a real line conducts far less once it's longer than a mean free path, and roughness can scatter its surface's states most.", "method": "Plane-wave PAW DFT in VASP, in r²SCAN, PBEsol, RPBE and PBEsol+SOC, at 450 eV, with the datasets Al and Pt, about 11 Å of vacuum and no dipole correction. The structure is r²SCAN's, and in PBEsol and RPBE it's scaled evenly to that method's own bulk volume, without being relaxed again. PBEsol+SOC adds spin–orbit coupling to PBEsol's converged potential, without further self-consistency. The self-consistent run, which gives the work function, has a Gaussian smearing of 0.06 eV, and k-points that span 60 Å or more. In its fixed potential we took the bands and their slopes at 39 k-points in r²SCAN, on a mesh that is 3 times as fine near the Fermi level. Our own script then continued each level linearly across its cell of that mesh, found the chemical potential at 300 K, and averaged the number of open channels over the electrons' energies. The bulk's values are calculated likewise, along the same direction. The nominal diameter and cross-section are those of a cylinder that holds the conductor's atoms at the bulk's mean volume for an atom. The excess energy is at 0 K, over as much of the bulk crystal as its atoms make. 1 fΩ m² is 10⁻¹⁵ Ω m², and one quantum is 77.5 µS.", "structure_found_by": "Of the round cuts of about this diameter through the crystal, we took the one that breaks the fewest bonds for its girth and keeps near the formula, by a count of bonds and not by DFT. It keeps r²SCAN's bulk lattice along its axis, in the shortest repeat. PBEsol relaxed all its atoms, both as cut and from a shaken start with no symmetry. The shaken one ended no lower, to within 11 meV, so r²SCAN then relaxed the other. Longer repeats and other packings weren't searched, so it needn't be the lowest form, and a real wire might reconstruct or break up. r²SCAN's relaxation has 0.1 eV of smearing, and k-points that span 80 Å or more. With those it also tried a start with parallel moments and one with mixed signs. No moment of 0.1 μB stayed that lowers the cell by 3 meV, so the final runs start with no spin.", "tests": "Our sums gave free electrons' exact conductance within 1% in one, two and three dimensions, but they can miscount at a node or a small gap, usually upwards, unless the mesh there is very fine. Several metals' bulk conductances are within about 1% of those that a second code, our DFT code, gave by another method, and CoSi's and CuAl2's within 3%. A finer mesh moved most tested bulks' by at most about 1%. In six wires, of Cu, Ru, Mo, NiAl, CoSi and NbAs, a cutoff of 600 eV, 5 Å more vacuum or denser k-points in the self-consistent run moved r²SCAN's conductance by at most 1.3%, its excess energy by 0.2% and its work function by 0.09 eV (2%). Two other settings matter more. ", "lab_check": "The conductance hasn't been checked against measurements. The work functions missed our check, on 24 clean faces of ten elements, in films of 1.5 nm or more, against Derry, Kern and Worth's recommended values (as arXiv:1902.07811 quotes them). On average r²SCAN's were 0.28 eV (5.9%) off, PBEsol's 0.20 eV (4.2%) and RPBE's 0.41 eV (8.7%), mostly too low, where our mark was 5%. Their changes between faces were 38 to 43% off, against a mark of 35%, though about 89% had the right sign.", "results": {"r²SCAN": {"ballistic_conductance_along": {"[0001]": {"in_quanta_of_2e2_over_h": 7.11, "per_area_of_the_cross_section_per_fOhm_m2": 0.449, "the_bulk's_per_fOhm_m2": 0.32, "over_the_bulk's": 1.4, "quanta_with_the_chemical_potential_shifted_by_eV": {"-0.2": 8.01, "-0.1": 7.16, "+0.1": 8.22, "+0.2": 7.14}, "conductivity_over_the_bulk's_if_all_states_had_one_lifetime": 0.704}}, "density_of_states_at_the_chemical_potential_per_eV_and_atom_of_the_conductor": 0.371, "the_bulk's_density_of_states": 0.167, "work_function_eV": 4.62, "excess_energy_eV_per_atom": 0.543, "excess_energy_per_nominal_surface_J_m2": 1.71}, "PBEsol": {"lengths_scaled_by": 0.9989, "ballistic_conductance_along": {"[0001]": {"in_quanta_of_2e2_over_h": 7.11, "per_area_of_the_cross_section_per_fOhm_m2": 0.45, "the_bulk's_per_fOhm_m2": 0.33, "over_the_bulk's": 1.36, "quanta_with_the_chemical_potential_shifted_by_eV": {"-0.2": 8.32, "-0.1": 7.11, "+0.1": 7.88, "+0.2": 7.07}, "conductivity_over_the_bulk's_if_all_states_had_one_lifetime": 0.667}}, "density_of_states_at_the_chemical_potential_per_eV_and_atom_of_the_conductor": 0.401, "the_bulk's_density_of_states": 0.176, "work_function_eV": 4.59, "excess_energy_eV_per_atom": 0.55, "excess_energy_per_nominal_surface_J_m2": 1.73}, "RPBE": {"lengths_scaled_by": 1.0132, "ballistic_conductance_along": {"[0001]": {"in_quanta_of_2e2_over_h": 7.11, "per_area_of_the_cross_section_per_fOhm_m2": 0.437, "the_bulk's_per_fOhm_m2": 0.323, "over_the_bulk's": 1.36, "quanta_with_the_chemical_potential_shifted_by_eV": {"-0.2": 8.46, "-0.1": 6.81, "+0.1": 7.73, "+0.2": 7.11}, "conductivity_over_the_bulk's_if_all_states_had_one_lifetime": 0.67}}, "density_of_states_at_the_chemical_potential_per_eV_and_atom_of_the_conductor": 0.428, "the_bulk's_density_of_states": 0.181, "work_function_eV": 4.45, "excess_energy_eV_per_atom": 0.444, "excess_energy_per_nominal_surface_J_m2": 1.36}, "PBEsol+SOC": {"lengths_scaled_by": 0.9989, "ballistic_conductance_along": {"[0001]": {"in_quanta_of_2e2_over_h": 6.72, "per_area_of_the_cross_section_per_fOhm_m2": 0.425, "the_bulk's_per_fOhm_m2": 0.304, "over_the_bulk's": 1.4, "quanta_with_the_chemical_potential_shifted_by_eV": {"-0.2": 6.94, "-0.1": 6.93, "+0.1": 6.5, "+0.2": 6.49}, "conductivity_over_the_bulk's_if_all_states_had_one_lifetime": 0.528}}, "density_of_states_at_the_chemical_potential_per_eV_and_atom_of_the_conductor": 0.514, "the_bulk's_density_of_states": 0.178}}, "agreement_on_the_conductance_per_area": {"[0001]": {"range_across_methods_as_percent_of_their_mean": 6, "it_is": "above the bulk's in every method"}}, "inside_the_wire": {"about": "In r²SCAN. The shares of the conductance along [0001] weigh each state by its projections on the atoms' spheres, which favour d orbitals.", "a_bond_joins_atoms_of_the_ideal_cut_within_A": 3.09, "percent_of_the_bulk's_bonds_lost": 20, "mean_change_in_a_bond's_length_percent": -1.0, "widest_distance_across_between_nuclei_A": 11.9, "percent_of_atoms_that_lost_a_bond": 60, "percent_of_the_conductance_on_those": 68}, "structure_in_r²SCAN": {"repeat_A": [[5.1892, 0.0, 0.0]], "currents'_directions": {"[0001]": [1.0, 0.0, 0.0]}, "atoms_A": [["Al", 3.344, 4.724, 9.396], ["Pt", 0.879, 4.743, 9.407], ["Al", 1.845, 6.826, 10.609], ["Pt", 4.311, 6.807, 10.598], ["Al", 0.0, 4.722, 11.827], ["Al", 0.0, 6.828, 8.178], ["Al", 1.813, 2.648, 10.627], ["Pt", 4.261, 2.659, 10.606], ["Al", 3.376, 6.798, 13.023], ["Pt", 0.928, 6.81, 13.003], ["Al", 1.813, 4.752, 6.983], ["Pt", 4.261, 4.74, 7.002], ["Al", 3.376, 8.902, 9.378], ["Pt", 0.928, 8.891, 9.399], ["Al", 0.0, 2.667, 8.208], ["Al", 0.0, 8.883, 11.797], ["Al", 3.353, 2.691, 13.053], ["Pt", 0.846, 2.672, 12.997], ["Al", 1.836, 4.676, 14.199], ["Pt", 4.343, 4.734, 14.187], ["Al", 3.353, 6.874, 5.807], ["Pt", 0.846, 6.816, 5.818], ["Al", 1.836, 8.859, 6.953], ["Pt", 4.343, 8.878, 7.009], ["Al", 3.348, 0.591, 9.332], ["Pt", 0.861, 0.622, 9.404], ["Al", 3.348, 2.602, 5.848], ["Pt", 0.861, 2.68, 5.84], ["Al", 1.841, 8.948, 14.157], ["Pt", 4.328, 8.87, 14.166], ["Al", 1.841, 10.959, 10.673], ["Pt", 4.328, 10.928, 10.601], ["Al", -0.293, 6.814, 15.353], ["Al", 0.293, 0.622, 11.778], ["Al", -0.293, 10.928, 8.227], ["Al", 0.293, 4.736, 4.652], ["Al", 1.793, 0.618, 7.025], ["Pt", 4.298, 0.675, 7.058], ["Al", 3.396, 10.932, 12.98], ["Pt", 0.891, 10.875, 12.947]]}, "run_times": ["r²SCAN relaxation of a bulk crystal, in VASP, 2 runs (5 atoms): 61 to 203 s each on 16 vCPUs (AMD EPYC, Intel Xeon).", "r²SCAN bands of a bulk crystal, in VASP (5 atoms): 246 s on 32 vCPUs (AMD EPYC).", "PBEsol relaxation of a bulk crystal, in VASP, 2 runs (5 atoms): 23 to 69 s each on 16 vCPUs (AMD EPYC).", "PBEsol bands of a bulk crystal, in VASP (5 atoms): 150 s on 32 vCPUs (Intel Xeon).", "RPBE relaxation of a bulk crystal, in VASP, 2 runs (5 atoms): 21 to 86 s each on 16 vCPUs (AMD EPYC).", "RPBE bands of a bulk crystal, in VASP (5 atoms): 104 s on 32 vCPUs (AMD EPYC).", "PBEsol bands with spin–orbit coupling of a bulk crystal, in VASP (5 atoms): 819 s on 32 vCPUs (AMD EPYC).", "PBEsol relaxation of a wire, in VASP, 2 runs (40 atoms): 753 to 848 s each on 32 vCPUs (AMD EPYC, Intel Xeon).", "r²SCAN relaxation of a wire, in VASP (40 atoms): 1,285 s on 32 vCPUs (AMD EPYC).", "r²SCAN single point of a wire, in VASP, 2 runs (40 atoms): 1,156 to 1,761 s each on 32 vCPUs (AMD EPYC).", "r²SCAN bands of a wire, in VASP (40 atoms): 2,305 s on 32 vCPUs (AMD EPYC).", "r²SCAN single point of a bulk crystal, in VASP (5 atoms): 96 s on 16 vCPUs (Intel Xeon).", "PBEsol bands of a wire, in VASP (40 atoms): 1,955 s on 32 vCPUs (AMD EPYC).", "PBEsol single point of a bulk crystal, in VASP (5 atoms): 123 s on 16 vCPUs (AMD EPYC).", "RPBE bands of a wire, in VASP (40 atoms): 1,563 s on 32 vCPUs (AMD EPYC).", "RPBE single point of a bulk crystal, in VASP (5 atoms): 59 s on 16 vCPUs (AMD EPYC).", "PBEsol bands with spin–orbit coupling of a wire, in VASP (40 atoms): 8,744 s on 32 vCPUs (Intel Xeon)."]}